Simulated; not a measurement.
{"formula": "NpO2", "space_group": "Fm-3m", "property": "magnetic ground state among collinear orders", "method": {"name": "r²SCAN+U (U = 1 eV on Np)", "program": "dft", "known_error": "Our tests don't give its error for the magnetic order of a compound of Np or Pu, and it can choose the wrong order, or give one to a crystal that really has none."}, "notes": ["The moments are spins alone, and a site's is that within a sphere whose radius is about 0.4 of its atom's shortest bond.", "The values with spin–orbit coupling rest on a further run, with no atom moved and the spins started along c. All the others leave it out.", "The moments on neptunium are the spins alone, without the orbital moment, which opposes the spin and is usually as large or larger. The real moments on neptunium, and their order, may be quite different, or they may vanish."], "caution": "Some of these results are doubtful; see the notes after them.", "structure": {"cell": {"a": 5.439}, "sites": [["Np", "4a", 0, 0, 0], ["O", "8c", 0.25, 0.25, 0.25]], "relaxed_in": "r²SCAN+U (U = 1 eV on Np)", "starting_structure": "a measured one from the Crystallography Open Database"}, "values": {"magnetic_order": "ferromagnetic", "kind_of_order_is_decided_in_this_method": true, "net_moment_μB_per_formula_unit": 3.0, "magnetisation_T": 0.87, "site_moments_μB": {"Np": 2.7}, "with_spin_orbit": {"sizes_of_spin_moments_μB": {"Np": 2.57}, "net_spin_moment_μB_per_formula_unit": 2.87}, "without_it_on_the_same_k_points": {"sizes_of_spin_moments_μB": {"Np": 2.7}, "net_spin_moment_μB_per_formula_unit": 3.0}, "list_of_orders": [{"order": "parallel spins", "energy_meV_per_magnetic_atom": 0}, {"order": "spins opposed in 1/4 of the Np–Np pairs at 3.85 Å and half at 5.44 Å", "energy_meV_per_magnetic_atom": 2.8}, {"order": "spins opposed in 1/3 of the Np–Np pairs at 3.85 Å and 1/3 at 5.44 Å", "energy_meV_per_magnetic_atom": 3.9}, {"order": "spins opposed in half of the Np–Np pairs at 3.85 Å and all at 5.44 Å", "energy_meV_per_magnetic_atom": 5.4}]}, "ground_state": {"method": "r²SCAN+U", "program": "dft", "energy_above_hull_meV_per_atom": 0}, "notes_on_the_results": {"notes": ["By their coarse meshes of k-points, the list's energies can be several meV off.", "This is the lowest state found from seven collinear starts. The list's distances and energies, per Np, are from rougher runs with fewer k-points, on the structure relaxed from parallel spins. With the two compared states relaxed and with the full k-points, the best other state of short period lies 5.4 meV per Np higher. An order that turns over less often, as with two layers up and two down, lies closer to parallel spins, at +2.9 meV per Np with the full k-points, but isn't counted as the best other state. At least one more order whose period is longer than the shortest in its direction lies closer too, and isn't counted either. The list leaves out further states, from +7.6 up.", "The electrons with a U may settle in several states, and this is the lowest that a search found in this cell."]}}